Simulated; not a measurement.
{"material": "MgBr₂ on GaSe, antiparallel", "series": ["One layer on GaSe, antiparallel, on a common lattice: the upper layer changes", "MgBr₂ on one layer, antiparallel, on a common lattice: the lower layer changes"], "method": "Plane-wave PAW DFT in VASP, with static nuclei and a dipole correction, for a free-standing stack. It's relaxed in r²SCAN+rVV10 at 480 eV and 12×12 k-points, and again in each of rev-vdW-DF2, optB86b-vdW and LDA, on that method's own lattice. The layers are strained to one lattice, at which their tensions cancel, so there is no moiré. HSE06-D3(BJ) gives single points on the r²SCAN+rVV10 structures, at 350 eV and 9×9 k-points. Levels are generalised Kohn–Sham ones, on the mesh and the lines of symmetry, or for HSE06 on its mesh and at the main method's edges and valleys. Spin–orbit coupling is left out unless it's named, and starts with spin were tried in r²SCAN+rVV10. Each layer's type of structure is assumed, and it may never have been made in that form. The whole upper layer is shifted along the cell's long diagonal, and at each shift only its mean place in the plane is held. Each stacking keeps its symmetry, which in the hollows is threefold. Barriers and stresses are read from a Fourier series through those energies and slopes. Real bilayers switch by moving their walls, so the barrier gives no coercive field. The FFT grids are set by hand, so that compared runs share them, and VASP warns wherever one is under its accurate size.", "definitions": "In the eclipsed stacking the facing anions lie over each other, and the hollow ones are a third and two thirds of the cell's long diagonal from it. A stacking's letters are its planes' sites from the bottom, with capitals for the anions and a space between layers. Two layers are parallel if the sites run the same way from the first plane of each to its second. The binding energy is against the layers alone on the same lattice, per area of one interface, and a spacing is between the facing planes of atoms. The potential's step is the electrostatic potential in the vacuum above less that below, and so is positive where the dipole points up. An electron's vacuum level is that much higher below than above. The polarisation is the dipole per area, which is ε₀ times the step. The moved electrons are those that cross the middle of a gap as the layers are put together.", "known_errors": ["Against measurements, r²SCAN+rVV10's mean absolute error, as a share of their mean, is 16% for the steps of BN's and four dichalcogenides' parallel stacks of 2 to 6 layers (chiefly Wang et al., arXiv:2108.07659, and Cao et al., arXiv:2407.20303; 14 values, mostly too low; 18% in changes between like cases, with 13 of 16 the right way; mark met); 2.8% for a BN bilayer's steps up to 1.7 GPa (arXiv:2609.30491; 5 values, mostly too high; 13% in changes between like cases, with 10 of 10 the right way; mark met); 6% for the splittings at K between the layers of WSe₂ (2 values; 36% in changes between like cases, with 1 of 1 the right way; mark met); 7% for bilayers' shear modes (10 values, mostly too low; 29% in changes between like cases, with 4 of 4 the right way; mark met); 6% for their breathing modes (7 values, mostly too low; 48% in changes between like cases, with 5 of 5 the right way; mark met); 51% for a shear wall's width in WS₂ (Weston et al., arXiv:1911.12664, who don't define it; 1 value, too high; mark missed); 0.3% for hexagonal layers' lattice constants, against their bulk crystals' (11 values, mostly too high; 2.2% in changes between like cases, with 53 of 53 the right way; mark met); 1.6% for the distances between layers' middles, against their bulk crystals' (13 values, mostly too high; 3.4% in changes between like cases, with 67 of 67 the right way; mark met). The marks are our own, and were set beforehand.", "Barriers and binding energies weren't checked against measurements. In an early sample of these bilayers, the bridge's energy differs from the RPA's by 6% (40 cases, and 30% at worst) in r²SCAN+rVV10, and by 77% (40 cases, mostly above, and 124% at worst) in HSE06-D3(BJ). Neither the RPA nor HSE06-D3(BJ) has its own spacings, on which that energy depends steeply.", "The LDA has no long-range dispersion. Its binding energies in an early sample of bilayers differ from r²SCAN+rVV10's by 34% (144 cases, mostly below, and 50% at worst).", "In an early sample, Quantum ESPRESSO differs from VASP by 7% (47 cases, mostly below, and at worst −9.9 against +1.9 mV) in the step, and 11% (56 cases, mostly below, and 18% at worst) in the bridge's energy. Each such percentage is the sum of the differences' sizes over the sum of the values'. A later case can differ by more than the sample's worst.", "A Janus layer's own step differs between the codes through Quantum ESPRESSO's potentials, which were made for PBE. In one MoSSe layer its step is 11% under VASP's with PseudoDojo's and 5% over with SG15's, while harder potentials move VASP's by under 2%.", "Band edges and gaps weren't checked against measurements. These methods' gaps, HSE06's included, are usually under a free layer's quasiparticle gap."], "layers_from_the_bottom": [{"layer": "GaSe", "structure": "of GaSe's type", "r²SCAN+rVV10": {"own_lattice_constant_A": 3.751, "strain_percent": 0.61, "size_of_its_own_step_V": 0.0}}, {"layer": "MgBr₂", "structure": "octahedral (T)", "r²SCAN+rVV10": {"own_lattice_constant_A": 3.821, "strain_percent": -1.23, "size_of_its_own_step_V": 0.0}}], "symmetry": "The two hollow stackings aren't related by symmetry, so they can differ in energy, and their dipoles needn't be opposite.", "lattice_constant_A": {"r²SCAN+rVV10": 3.774, "rev-vdW-DF2": 3.8, "optB86b-vdW": 3.791, "LDA": 3.723}, "binding_energy_in_the_lower_hollow_meV_per_A2": {"r²SCAN+rVV10": 12.7, "LDA": 7.59}, "stackings": {"first hollow": {"sites": "AbbA BaC", "spacing_A": {"r²SCAN+rVV10": 3.342, "rev-vdW-DF2": 3.302, "optB86b-vdW": 3.297, "LDA": 3.176}, "potential's_step_mV": {"r²SCAN+rVV10": 96.0, "rev-vdW-DF2": 103.3, "optB86b-vdW": 105.1, "LDA": 118.9, "HSE06-D3(BJ)": 83.4}, "upward_force_left_on_the_upper_layer_eV_per_A_per_cell": {"HSE06-D3(BJ)": -0.058}, "electrons_moved_up_1e12_per_cm2": {"r²SCAN+rVV10": [-2.32]}, "shear_mode_of_rigid_layers_per_cm": {"r²SCAN+rVV10": 13.3, "optB86b-vdW": 13.1, "LDA": 13.6}, "breathing_mode_of_rigid_layers_per_cm": {"r²SCAN+rVV10": 27.9, "rev-vdW-DF2": 27.8, "optB86b-vdW": 28.2, "LDA": 28.5}, "gap_eV": {"r²SCAN+rVV10": 2.361, "rev-vdW-DF2": 1.765, "rev-vdW-DF2 with spin–orbit coupling": 1.744, "optB86b-vdW": 1.843, "LDA": 2.007, "HSE06": 2.79}, "valence_and_conduction_edges_against_the_vacuum_above_eV": {"r²SCAN+rVV10": [-5.907, -3.546], "rev-vdW-DF2": [-5.851, -4.086], "rev-vdW-DF2 with spin–orbit coupling": [-5.825, -4.081], "optB86b-vdW": [-5.817, -3.974], "LDA": [-5.825, -3.818], "HSE06": [-6.18, -3.39]}, "their_places": {"r²SCAN+rVV10": ["0.21 of the way from Γ to K, with 97% and 3% on the layers from the bottom", "Γ, with 98% and 2% on the layers from the bottom"], "rev-vdW-DF2 with spin–orbit coupling": ["0.21 of the way from Γ to K, with 96% and 4% on the layers from the bottom", "Γ, with 97% and 3% on the layers from the bottom"], "HSE06": ["0.21 of the way from Γ to K, with 97% and 3% on the layers from the bottom", "Γ, with 98% and 2% on the layers from the bottom"]}}, "second hollow": {"sites": "AbbA CbA", "energy_over_the_first_hollow_meV_per_cell": {"r²SCAN+rVV10": 0.42, "rev-vdW-DF2": -1.99, "optB86b-vdW": -1.91, "LDA": -0.16, "HSE06-D3(BJ)": -2.69}, "spacing_A": {"r²SCAN+rVV10": 3.323, "rev-vdW-DF2": 3.25, "optB86b-vdW": 3.252, "LDA": 3.139}, "potential's_step_mV": {"r²SCAN+rVV10": 114.4, "rev-vdW-DF2": 132.5, "optB86b-vdW": 134.3, "LDA": 147.4, "HSE06-D3(BJ)": 99.9}, "upward_force_left_on_the_upper_layer_eV_per_A_per_cell": {"HSE06-D3(BJ)": -0.062}, "electrons_moved_up_1e12_per_cm2": {"r²SCAN+rVV10": [-2.79]}, "shear_mode_of_rigid_layers_per_cm": {"r²SCAN+rVV10": 13.6, "optB86b-vdW": 14.2, "LDA": 14.4}, "breathing_mode_of_rigid_layers_per_cm": {"r²SCAN+rVV10": 27.0, "rev-vdW-DF2": 27.8, "optB86b-vdW": 28.1, "LDA": 27.6}, "gap_eV": {"r²SCAN+rVV10": 2.352, "rev-vdW-DF2": 1.752, "rev-vdW-DF2 with spin–orbit coupling": 1.731, "optB86b-vdW": 1.832, "LDA": 1.994, "HSE06": 2.783}, "valence_and_conduction_edges_against_the_vacuum_above_eV": {"r²SCAN+rVV10": [-5.884, -3.532], "rev-vdW-DF2": [-5.814, -4.062], "rev-vdW-DF2 with spin–orbit coupling": [-5.788, -4.057], "optB86b-vdW": [-5.782, -3.95], "LDA": [-5.789, -3.795], "HSE06": [-6.16, -3.377]}, "their_places": {"r²SCAN+rVV10": ["0.21 of the way from Γ to K, with 97% and 3% on the layers from the bottom", "Γ, with 98% and 2% on the layers from the bottom"], "rev-vdW-DF2 with spin–orbit coupling": ["0.21 of the way from Γ to K, with 96% and 4% on the layers from the bottom", "Γ, with 97% and 3% on the layers from the bottom"], "HSE06": ["0.21 of the way from Γ to K, with 97% and 3% on the layers from the bottom", "Γ, with 98% and 2% on the layers from the bottom"]}}, "bridge": {"sites": "midway between the hollows", "energy_over_the_first_hollow_meV_per_cell": {"r²SCAN+rVV10": 11.57, "LDA": 10.99, "HSE06-D3(BJ)": 14.6}, "spacing_A": {"r²SCAN+rVV10": 3.438, "LDA": 3.284}, "potential's_step_mV": {"r²SCAN+rVV10": 90.1, "LDA": 112.0, "HSE06-D3(BJ)": 78.4}, "upward_force_left_on_the_upper_layer_eV_per_A_per_cell": {"HSE06-D3(BJ)": -0.059}}, "eclipsed": {"sites": "AbbA AcB", "energy_over_the_first_hollow_meV_per_cell": {"r²SCAN+rVV10": 55.56, "LDA": 45.0, "HSE06-D3(BJ)": 78.86}, "spacing_A": {"r²SCAN+rVV10": 3.935, "rev-vdW-DF2": 3.862, "optB86b-vdW": 3.851, "LDA": 3.801}, "potential's_step_mV": {"r²SCAN+rVV10": 33.7, "rev-vdW-DF2": 47.0, "optB86b-vdW": 50.1, "LDA": 39.2, "HSE06-D3(BJ)": 31.9}, "upward_force_left_on_the_upper_layer_eV_per_A_per_cell": {"HSE06-D3(BJ)": -0.058}}}, "sliding_between_the_hollows": {"change_in_the_step_from_the_first_to_the_second_mV": {"r²SCAN+rVV10": 18.4, "rev-vdW-DF2": 29.2, "optB86b-vdW": 29.2, "LDA": 28.5, "HSE06-D3(BJ)": 16.5}, "half_the_change_in_polarisation_pC_per_m": {"r²SCAN+rVV10": 0.081, "rev-vdW-DF2": 0.129, "optB86b-vdW": 0.129, "LDA": 0.126, "HSE06-D3(BJ)": 0.073}, "methods_agree_on_that_change's_sign": "yes", "methods_agree_on_the_lower_hollow": "no", "barrier_from_the_lower_hollow_meV_per_cell": {"r²SCAN+rVV10": 11.57, "LDA": 11.16}, "barrier_from_the_lower_hollow_meV_per_A2": {"r²SCAN+rVV10": 0.938, "LDA": 0.93}, "barrier_from_the_higher_hollow_meV_per_cell": {"r²SCAN+rVV10": 11.14, "LDA": 11.0}, "largest_shear_stress_out_of_the_lower_hollow_MPa": {"r²SCAN+rVV10": 218.0, "LDA": 227.0}}, "r²SCAN+rVV10_along_the_long_diagonal": {"shift_from_the_eclipsed_stacking_A": [0.0, 1.089, 2.179, 2.723, 3.268, 3.813, 4.357, 5.447], "energy_meV_per_cell": [55.56, 34.61, 0.0, 6.44, 11.57, 6.93, 0.42, 34.96], "spacing_A": [3.935, 3.682, 3.342, 3.395, 3.438, 3.385, 3.323, 3.682], "potential's_step_mV": [33.7, 57.4, 96.0, 91.1, 90.1, 102.7, 114.4, 59.4]}, "r²SCAN+rVV10_structure_in_the_first_hollow": {"cell_A": [[3.2681, -1.8868, 0.0], [3.2681, 1.8868, 0.0], [0.0, 0.0, 25.0]], "fractional_positions": {"Se": "0.0000 0.0000 0.2784; 0.0000 0.0000 0.4679", "Ga": "0.3333 0.3333 0.3245; 0.3333 0.3333 0.4219", "Br": "0.3333 0.3333 0.6016; 0.6667 0.6667 0.7229", "Mg": "0.0000 0.0000 0.6622"}}, "run_times": ["r²SCAN+rVV10 relaxation in VASP, 10 runs (3 to 4 atoms): 56 to 407 s each on 8 vCPUs (AMD EPYC).", "r²SCAN+rVV10 relaxation in VASP, 10 runs (4 to 7 atoms): 359 to 1,246 s each on 16 vCPUs (AMD EPYC).", "r²SCAN+rVV10 single point and bands in VASP, 2 runs (7 atoms): 177 to 377 s each on 32 vCPUs (AMD EPYC, Intel Xeon).", "r²SCAN+rVV10 single points in VASP, 2 runs (7 atoms): 548 to 700 s each on 16 vCPUs (AMD EPYC).", "rev-vdW-DF2 relaxation in VASP, 13 runs (3 to 7 atoms): 43 to 555 s each on 8 vCPUs (AMD EPYC, Intel Xeon).", "rev-vdW-DF2 relaxation in VASP, 5 runs (7 atoms): 261 to 439 s each on 16 vCPUs (AMD EPYC, Intel Xeon).", "rev-vdW-DF2 single point and bands in VASP, 2 runs (7 atoms): 115 to 218 s each on 16 vCPUs (AMD EPYC).", "rev-vdW-DF2 single point and bands with spin–orbit coupling in VASP, 2 runs (7 atoms): 540 to 548 s each on 32 vCPUs (AMD EPYC).", "rev-vdW-DF2 single points in VASP, 2 runs (7 atoms): 448 to 561 s each on 8 vCPUs (AMD EPYC).", "optB86b-vdW relaxation in VASP, 13 runs (3 to 7 atoms): 30 to 494 s each on 8 vCPUs (AMD EPYC, Intel Xeon).", "optB86b-vdW relaxation in VASP, 5 runs (7 atoms): 216 to 514 s each on 16 vCPUs (AMD EPYC, Intel Xeon).", "optB86b-vdW single point and bands in VASP, 2 runs (7 atoms): 133 to 139 s each on 16 vCPUs (AMD EPYC).", "optB86b-vdW single points in VASP, 2 runs (7 atoms): 539 to 553 s each on 8 vCPUs (AMD EPYC).", "LDA relaxation in VASP, 13 runs (3 to 7 atoms): 27 to 171 s each on 8 vCPUs (AMD EPYC, Intel Xeon).", "LDA relaxation in VASP, 5 runs (7 atoms): 211 to 407 s each on 16 vCPUs (AMD EPYC).", "LDA single point and bands in VASP, 2 runs (7 atoms): 64 to 243 s each on 16 vCPUs (AMD EPYC).", "LDA single points in VASP, 2 runs (7 atoms): 346 to 374 s each on 8 vCPUs (AMD EPYC).", "HSE06-D3(BJ) single point in VASP, 4 runs (7 atoms): 1,212 to 2,361 s each on 32 vCPUs (AMD EPYC).", "r²SCAN+rVV10 single points with spin in VASP, 2 runs (7 atoms): 548 to 728 s each on 16 vCPUs (AMD EPYC).", "r²SCAN+rVV10 single points of the layers, together and alone, in VASP, 2 runs (7 atoms): 340 to 401 s each on 16 vCPUs (AMD EPYC, Intel Xeon).", "r²SCAN+rVV10 relaxation in VASP (7 atoms): 608 s on 32 vCPUs (AMD EPYC)."]}